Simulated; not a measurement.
{"formula": "FeIr4Al5", "space_group": "P4/mmm", "property": "Mössbauer parameters", "of": {"nucleus": "193Ir"}, "method": {"name": "r²SCAN", "program": "dft", "known_error": "These runs use's own PAW data, which differ from the ground state's."}, "notes": ["Spin–orbit coupling is left out, which can move the gradients at and beside Ir. In our tests it moved some heavy elements' by next to nothing, and Bi's in Bi₂Se₃ by over half.", "The remaining notes are on the crystal's structure and ground state.", "r²SCAN puts the magnetic metals Cr, Fe and Co too low in energy beside many of their compounds, so one that has been made can seem unstable, most of all where that element is among its competing phases."], "caution": "Some of these results are doubtful; see the notes after them.", "structure": {"cell": {"a": 2.96, "c": 14.834}, "sites": [["Fe", "1a", 0, 0, 0], ["Ir", "2g", 0, 0, 0.195], ["Ir", "2g", 0, 0, 0.3985], ["Al", "1d", 0.5, 0.5, 0.5], ["Al", "2h", 0.5, 0.5, 0.0886], ["Al", "2h", 0.5, 0.5, 0.2944]], "relaxed_in": "r²SCAN", "starting_structure": "a calculated one from the Alexandria database"}, "values": {"sites": {"Ir1": {"isomer_shift_mm_per_s": -0.34, "quadrupole_splitting_mm_per_s": -0.13, "Vzz_1e21_V_per_m2": -0.85, "asymmetry": 0, "Vzz_axis": "along c"}, "Ir2": {"isomer_shift_mm_per_s": -0.41, "quadrupole_splitting_mm_per_s": 0.46, "Vzz_1e21_V_per_m2": 2.99, "asymmetry": 0, "Vzz_axis": "along c"}}, "mean_isomer_shift_mm_per_s": -0.37}, "ground_state": {"method": "r²SCAN", "program": "dft", "energy_above_hull_meV_per_atom": 21, "magnetic_order": "none"}, "notes_on_the_results": {"notes": ["The parameters are for atoms at rest. Velocities are for the γ ray of 73 keV. The splitting has the sign of eQVzz, for the ground level's tabulated quadrupole moment Q of +751 mb (Stone, IAEA, INDC(NDS)-0833, 2021). A site's number counts its element's sites in the structure's order.", "At Ir1, a coarser mesh of k-points changes the quadrupole splitting by 0.03 mm/s.", "By Löwdin's projections in the DFT code, Ir1's d orbitals hold 8.19 electrons, and dxy + dx²−y² − (dxz + dyz)/2 − dz² is −0.01, with z along the axis of Vzz; Ir2's d orbitals hold 8.19 electrons, and dxy + dx²−y² − (dxz + dyz)/2 − dz² is 0.00, with z along the axis of Vzz. These counts move charge from anions to cations, so they compare only between sites with like neighbours, and to about 0.03 electron. A positive imbalance makes Vzz more positive, but uneven p orbitals, which aren't counted, often outweigh it.", "The isomer shift is against Ir metal, from the density at the nucleus by a straight line that is fitted to the measured shifts of 7 sites. So few sites make the known error itself unsure, and five of them are complex ions, which we calculated in salts of our own choice."]}, "run_times": {"this_property": ["r²SCAN single point with electric field gradients (10 atoms, 3,136 k-points): 80 s on 4 vCPUs (Intel Xeon).", "r²SCAN single point with electric field gradients on a coarser k-mesh as a check (10 atoms, 1,350 k-points): 28 s on 4 vCPUs (Intel Xeon).", "r²SCAN single point (10 atoms, 676 k-points): 16 s on 4 vCPUs (AMD EPYC).", "Together these used 8.3 vCPU-minutes."]}}